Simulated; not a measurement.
{"formula": "BeGeAs2", "space_group": "I-42d", "property": "point defect", "of": {"defect": "Al on Ge's site"}, "method": {"name": "r²SCAN supercell at one k-point, searched from several starting structures in PBEsol, corrected for its size, and set against HSE06's band edges", "program": "VASP 6.6.1, with our DFT code for the band edges and the permittivity, and pydefect 0.10.1 for the correction", "known_error": "Twenty-four acceptors' levels were 0.26 eV from measured ones on average, and mostly too deep; formation energies were 0.5 eV off for Schottky and Frenkel pairs, nearly all in halides, and a like calculation of neutral oxygen vacancies was 0.8 eV off."}, "notes": ["Charges from +1 to −1 were calculated, in a supercell of 48 atoms whose images lie 10.1 Å apart. There, at one mean-value k-point, away from Γ, VASP relaxed six defect structures with PBEsol, and then, with r²SCAN, the best at each charge that the defect held. A relaxation stops, often at its first step in the second functional, once it is predicted to gain under 4 meV more in the first or 8 meV in the second, and that gain is counted. One that runs out of steps may have up to 50 meV left. The size correction (after Kumagai and Oba) uses a static permittivity of 12.1 to 12.3 by axis.", "Only the nearest neighbours are listed, so longer bonds may be left out."], "values": {"host_band_gap_eV": 1.3, "stable_charges": [0, -1], "transition_levels": [{"charges": "0/-1", "above_valence_band_eV": 0.04, "below_conduction_band_eV": 1.26, "kind": "shallow acceptor"}], "formation_energy_with_fermi_level_at_valence_band_top_eV": {"0": 0.5, "-1": 0.53}, "formation_energy_with_fermi_level_in_mid_gap_eV": -0.12, "growth_for_these_energies": {"favours_the_defect": "most", "chemical_potentials_from_elements_at_0_K_eV": {"Al": -0.94, "Ge": -0.26}, "in_equilibrium_with": ["solid BeAs₂ (structure by analogy)", "solid AlAs from the Materials Project", "solid Be₃As₂ from our own calculations"]}}, "structure": {"cell": {"a": 5.4, "c": 10.849}, "sites": [["Be", "4a", 0, 0, 0], ["Ge", "4b", 0, 0, 0.5], ["As", "8d", 0.2217, 0.25, 0.125]], "relaxed_in": "r²SCAN", "starting_structure": "a calculated one from the Materials Project"}, "ground_state": {"method": "r²SCAN", "program": "our DFT code", "energy_above_hull_meV_per_atom": 0, "magnetic_order": "none"}, "notes_on_the_results": {"notes": ["Aligned by the mean electrostatic potential, HSE06's valence-band top lies 0.19 eV below r²SCAN's, and its conduction-band bottom 0.18 eV above r²SCAN's, whose gap is 0.92 eV with the supercell's settings. Unless it is said below, a deep level stays put while those edges move, so its depth changes by that edge's shift.", "The level (0/−1) is shallow: no deeper state of its hole was found by a search that began in PBEsol, and a hydrogen-like model with a calculated band mass of 0.39 free-electron masses binds it by roughly 0.035 eV.", "At a charge of −1, it has 4 As at 2.43 Å, where Ge had 4 As at 2.43 Å.", "With the Fermi level less than 0.77 eV below the conduction-band bottom its energy is below zero, so it would form until it had pushed the Fermi level back.", "The remaining notes are on the crystal's structure and ground state.", "At its size, the gap in r²SCAN is typically 20 to 40% too narrow, by our tests, and can be under half the real one."]}, "run_times": {"this_property": ["Our DFT code, r²SCAN single point (8 atoms, 75 k-points): 8 s on 4 vCPUs (AMD EPYC).", "Our DFT code, HSE06 single point with band energies (8 atoms, 5×5×5 k-mesh, bands at 4 k-points): 63 s on 16 vCPUs (AMD EPYC).", "Our DFT code, r²SCAN single point with band energies (8 atoms, 147 k-points, bands at 4 k-points): 8 s on 4 vCPUs (AMD EPYC).", "Our DFT code, r²SCAN DFPT Γ-point phonons, permittivity and Born charges with their ground state (8 atoms, 147 k-points, 8×8×8 k-mesh for the density and further k-points of its own for the field's response): 3.5 min on 4 vCPUs (Intel Xeon 6975P-C).", "pydefect, finite-size charge corrections, 5 runs: 2 s each on 4 vCPUs (Intel Xeon), summing to 10 s.", "Its runs, timed or not, include those on the perfect crystal, and any on an element, but not those behind its hull of competing phases."]}}